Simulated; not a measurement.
{"formula": "VCoRhPt", "space_group": "Pmmm", "property": "magnetic ground state among collinear orders", "method": {"name": "r²SCAN", "program": "dft", "known_error": "On metals of V to Ni other than oxides and halides in our tests, it told rightly whether a magnet has a net moment or is an antiferromagnet in 82 of 96, made strong magnets' net moments 14% too large on average, and gave moments to 13 of 22 that have no magnetic order. Its competing phases and elements may have used any of our builds. Put on one zero, their energies agreed within 0.13 meV per atom in nine of ten, but about one magnetic run in fifty ended in another state."}, "notes": ["The moments are spins alone, and a site's is that within a sphere whose radius is about 0.4 of its atom's shortest bond.", "The values with spin–orbit coupling rest on a further run, with no atom moved and the spins started along c. All the others leave it out.", "Moments that are too large can reverse the polarisation's sign, as they do in iron.", "r²SCAN puts the magnetic metals Cr, Fe and Co too low in energy beside many of their compounds, so one that has been made can seem unstable, most of all where that element is among its competing phases.", "In our tests r²SCAN made most magnetic metals' net moments too large, a few by over half. A weak moment can be several times too large, and even a large one may not be real."], "caution": "Some of these results are doubtful; see the notes after them.", "values": {"magnetic_order": "ferrimagnetic", "kind_of_order_is_decided_in_this_method": true, "net_moment_μB_per_formula_unit": 0.78, "magnetisation_T": 0.17, "site_moments_μB": {"V": -1.42, "Co": 1.9, "Rh": 0.46, "Pt": 0.13}, "spin_polarisation_at_fermi_level_percent": -85, "with_spin_orbit": {"sizes_of_spin_moments_μB": {"V": 1.4, "Co": 1.89, "Rh": 0.44}, "net_spin_moment_μB_per_formula_unit": 0.77}, "without_it_on_the_same_k_points": {"sizes_of_spin_moments_μB": {"V": 1.42, "Co": 1.9, "Rh": 0.46}, "net_spin_moment_μB_per_formula_unit": 0.77}, "list_of_orders": [{"order": "the ground state's order (spins opposed in all of the Co–V pairs at 2.69 Å, none of the Co–Co pairs at 3.68 Å and none at 3.79 Å)", "energy_meV_per_magnetic_atom": 0}, {"order": "spins opposed in all of the Co–Co pairs at 3.68 Å and none at 3.79 Å (0.1 μB on V)", "energy_meV_per_magnetic_atom": 37}, {"order": "spins opposed in none of the Co–Co pairs at 3.68 Å and all at 3.79 Å (no moment on V)", "energy_meV_per_magnetic_atom": 54}]}, "structure": {"cell": {"a": 3.675, "b": 3.796, "c": 3.827}, "sites": [["V", "1a", 0, 0, 0], ["Co", "1g", 0, 0.5, 0.5], ["Rh", "1f", 0.5, 0.5, 0], ["Pt", "1d", 0.5, 0, 0.5]], "relaxed_in": "r²SCAN", "starting_structure": "a calculated one from the Alexandria database"}, "ground_state": {"method": "r²SCAN", "program": "dft", "energy_above_hull_meV_per_atom": 13}, "notes_on_the_results": {"notes": ["By their coarse meshes of k-points, the list's energies can be several meV off.", "The polarisation is averaged over about 0.1 eV, and is negative since it favours the minority spin.", "Spins are opposed in all of the Co–V pairs at 2.69 Å and in none of the Co–Co pairs at 3.67 Å.", "This is the lowest state found from 12 collinear starts. The list's distances and energies, per V or Co atom, are from rougher runs with fewer k-points, on the structure relaxed from parallel spins. Some spins of a parallel start turned over by themselves, so there is no relaxed parallel state to compare with. The list leaves out further states, from +82 up."]}}